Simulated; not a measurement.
{"formula": "Ba6Si2O", "space_group": "P2_1/c", "property": "effective masses", "method": {"name": "r²SCAN without spin–orbit coupling or phonons, as the bare bands' conductivity masses, averaged over each edge's carriers at 300 K", "program": "The DFT code and BoltzTraP2 26.3.1"}, "notes": ["A carrier's mass is the harmonic mean over directions.", "The distance to the next band is the least at one k-point, among the states within 0.1 eV of the edge.", "Coordinates of k are in the reciprocal axes of the conventional cell."], "caution": "Some of these results are doubtful; see the notes after them.", "values": {"electron_mass_mₑ": 0.76, "electron_masses_by_direction_mₑ": {"at 23° from [101]": 0.56, "along b": 0.76, "at 13° from [10−1]": 1.2}, "electron_density_of_states_mass_mₑ": 0.75, "effective_density_of_conduction_states_at_300_K_per_cm3": 1.6e+19, "conduction_bottom_at": "zone-boundary point k = (0.5, 0, 0)", "distance_to_the_next_conduction_band_eV": 0.05, "hole_mass_mₑ": 1.9, "hole_masses_by_direction_mₑ": {"at 23° from [101]": 1.1, "along b": 3.0, "at 13° from [10−1]": 3.0}, "hole_density_of_states_mass_mₑ": 1.9, "effective_density_of_valence_states_at_300_K_per_cm3": 6.5e+19, "valence_top_at": "zone-boundary point k = (0.5, 0, 0)", "distance_to_the_next_valence_band_eV": 0.0}, "structure": {"cell": {"a": 7.584, "b": 8.145, "c": 13.327, "beta": 124.56}, "sites": [["Ba", "4e", 0.1269, 0.1999, 0.4437], ["Ba", "4e", 0.2406, 0.6788, 0.4472], ["Ba", "4e", 0.3412, 0.0317, 0.2386], ["Si", "4e", 0.2249, 0.0735, 0.7498], ["O", "2a", 0, 0, 0]], "relaxed_in": "r²SCAN", "starting_structure": "a calculated one from the Alexandria database"}, "ground_state": {"method": "r²SCAN", "program": "dft", "energy_above_hull_meV_per_atom": null, "magnetic_order": "none"}, "notes_on_the_results": {"notes": ["The gap of these bands, 0.15 eV, is well under HSE06's with spin–orbit coupling, 0.32, so their edges may be other states than the real ones, or have other shapes.", "The remaining notes are on the crystal's structure and ground state.", "In r²SCAN, a gap as narrow as this crystal's is often half the real one, or less."], "on_the_method": {"known_error": "These bands' gap is far from HSE06's, which our tests don't cover, and a light band's mass can then be off by a factor of two or more."}}, "run_times": {"this_property": ["r²SCAN single point with band energies, 6 runs (18 atoms, 36 k-points): from 8 s (bands at 5 k-points) to 47 s (bands at 320 k-points) on 16 vCPUs (AMD EPYC), summing to 2.9 min.", "BoltzTraP2, band interpolation and Boltzmann transport (18 atoms, 9 bands, 488 irreducible k-points): 12 s on 4 vCPUs (AMD EPYC).", "Together these used 47 vCPU-minutes."]}}